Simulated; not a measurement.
{"formula": "CaZrNi2As2", "space_group": "P6_3/mmc", "property": "phonon-limited electrical resistivity", "method": {"name": "Harmonic phonons and their coupling to the electrons by linear response in r²SCAN, without spin–orbit coupling, and then the Boltzmann equation, whose result our own script scales to the converged plasma energy", "program": "dft", "known_error": "In our tests it gave 0.35 to 1.6 times the measured resistivities of 37 compounds, and typically 0.85 times."}, "notes": ["The mesh of phonons stands for a supercell 12 Å wide. The electrons' smearing of 0.4 eV, with which the phonons were calculated, can hide a weak charge-density wave. For the sums over the Fermi surface, the phonons and their coupling were interpolated onto a much denser mesh.", "The resistivity that is given without an axis is the inverse of the conductivity's mean over directions, the mean free path is a mean too, and the plasma energy a root mean square.", "The wire is a square one along the best of three directions at right angles, whose walls scatter every electron diffusely. Wires in other directions may differ: in our two tests on cubic metals, they gave up to 7% more in NiAl, and about twice as much in ReO₃.", "In our tests on 20 superconductors, λ in r²SCAN was typically 1.5 times the value inferred from experiment."], "caution": "Some of these results are doubtful; see the notes after them.", "values": {"resistivity_300K_microohm_cm": 36, "resistivity_by_axis_300K_microohm_cm": {"a": 26, "c": 130}, "resistivity_rise_300K_percent_per_K": 0.35, "resistivity_77K_microohm_cm": 6.6, "resistivity_of_8nm_wire_along_best_of_three_axes_300K_microohm_cm": 41, "current_weighted_mean_free_path_300K_nm": 6.4, "drude_lifetime_300K_fs": 12, "electronic_thermal_conductivity_by_wiedemann_franz_300K_W_per_m_K": 20, "plasma_energy_eV": 3.4, "plasma_energy_by_axis_eV": {"a": 3.9, "c": 2.0}, "root_mean_square_fermi_speed_1e6_m_per_s": 0.45, "states_of_both_spins_at_fermi_level_per_eV_per_atom": 0.37, "electron_phonon_coupling_lambda": 0.4, "transport_electron_phonon_coupling": 0.38, "phonon_energy_below_which_half_of_the_transport_coupling_lies_meV": 12, "phonon_energy_below_which_half_of_the_resistivity_at_77K_lies_meV": 11}, "structure": {"cell": {"a": 3.962, "c": 15.479}, "sites": [["Ca", "2b", 0, 0, 0.25], ["Zr", "2a", 0, 0, 0], ["Ni", "4f", "1/3", "2/3", 0.1067], ["As", "4f", "1/3", "2/3", 0.6164]], "relaxed_in": "r²SCAN", "starting_structure": "a calculated one, made by putting other elements into a structure from the Materials Project or the Crystallography Open Database and relaxing it with the learned potential PET-OMat"}, "ground_state": {"method": "r²SCAN", "program": "dft", "energy_above_hull_meV_per_atom": 0, "magnetic_order": "none"}, "notes_on_the_results": {"notes": ["In μΩ cm, the resistivity is 1207 times the transport coupling, λ_tr, over the square of the plasma energy in eV, times 0.97 for how fully 300 K excites the phonons, and times 0.93 for the rest: the current favours the states that scatter least, and the bands change within kT of the Fermi level. The rise with temperature and the value at 77 K are by Ziman's formula, which at 77 K lay 10 to 80% above the full Boltzmann equation in our tests.", "The mean free path isn't scaled to the converged plasma energy, and its convergence with the mesh for the Fermi surface wasn't checked. With an eighth of the points on the mesh for the Fermi surface, the resistivity comes out within 1%, and the wire's differs by under 1%. The full mesh's density of states is within 3% of the converged one. The phonons' own mesh wasn't refined. The phonons were calculated directly at none of the wavevectors that would double the primitive cell, so an instability there could be missed."]}, "run_times": {"this_property": ["r²SCAN single point, 2 runs (12 atoms): 10 s (72 k-points) and 26 s (588 k-points) on 4 vCPUs (Intel Xeon).", "r²SCAN relaxation (12 atoms, 300 k-points, 3 steps): 12 s on 16 vCPUs (Intel Xeon).", "r²SCAN DFPT electron–phonon coupling with its ground state, Boltzmann resistivity and Eliashberg equations (12 atoms, 243 k-points, 9-point q-mesh, 4,608-point fine k- and q-mesh): 40 min on 60 vCPUs (Intel Xeon).", "Together these used 40 vCPU-hours."]}}